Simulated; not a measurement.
{"formula": "NaReH2Cl8", "space_group": "P-1", "property": "band gap and magnetic moments under pressure", "method": {"name": "r²SCAN+rVV10, from cells of slightly less and more volume with the shape and atoms relaxed, at 0 K", "program": "dft", "known_error": "In our tests of r²SCAN on nine mostly stiff crystals without moments, the gap's dE/d ln V was on average 1.0 eV from the measured one and its dE/dP 7 meV per GPa, though a soft crystal's error per GPa can be many times that, and those tests say nothing of a magnet's slopes."}, "notes": ["Its molecules, chains or layers are only weakly bound to one another, so the modulus, and any slope per GPa, is rough.", "The slopes leave out spin–orbit coupling, which can change them.", "The remaining notes are on the crystal's structure and ground state.", "The crystal's structure is within 0.1 Å of space group C2/m.", "Without a U, the gap in r²SCAN+rVV10 of a compound with moments on an open d shell can be several times too narrow.", "The magnetic orders were compared without spin–orbit coupling, which is strong on Re, and can change which is lowest.", "r²SCAN+rVV10 can choose the wrong magnetic order, or give one to a crystal that really has none."], "caution": "Some of these results are doubtful; see the notes after them.", "structure": {"cell": {"a": 6.053, "b": 6.068, "c": 7.676, "alpha": 88.72, "beta": 87.92, "gamma": 73.86}, "sites": [["Na", "1a", 0, 0, 0], ["Re", "1b", 0, 0, 0.5], ["H", "2i", 0.2815, 0.2878, 0.1867], ["Cl", "2i", 0.2328, 0.7753, 0.2872], ["Cl", "2i", 0.2368, 0.2373, 0.4946], ["Cl", "2i", 0.2255, 0.769, 0.7125], ["Cl", "2i", 0.2898, 0.2903, 0.0174]], "relaxed_in": "r²SCAN+rVV10", "starting_structure": "a calculated one from the Alexandria database"}, "values": {"gap_slope_with_pressure_meV_per_GPa": -31.7, "gap_slope_with_log_volume_eV": 0.38, "least_direct_gap_slope_with_log_volume_eV": 0.26, "log_moment_slope_with_log_volume": 0.01, "hydrostatic_bulk_modulus_GPa": 12.1}, "ground_state": {"method": "r²SCAN+rVV10", "program": "dft", "energy_above_hull_meV_per_atom": 10, "band_gap_eV": 0.16, "band_gap_with_spin_orbit_eV": 0.13, "magnetic_order": "antiferromagnetic", "kind_of_order_is_decided_in_this_method": false}, "notes_on_the_results": {"notes": ["With 1% less and more volume (steps of 0.01 in ln V), and the shape and atoms relaxed, in the same magnetic order, the pressure changes by +0.13 and −0.12 GPa, which is a bulk modulus of 12.1 GPa. Each 1% of volume changes a by 0.36%, b by 0.37% and c by 0.21%, and the angles too.", "The r²SCAN+rVV10 gap changes by −4 meV when squeezed and by +4 meV when stretched, so dE/d ln V is 0.38 eV and dE/dP is −31.7 meV per GPa.", "The least direct gap changes by −3 meV when squeezed and by +2 meV when stretched, so its dE/d ln V is 0.26 eV and its dE/dP is −21.7 meV per GPa.", "The integral of the spin density's size, which is 0.19 μB per atom, changes by −0.01% when squeezed and by +0.01% when stretched, so d ln m/d ln V is 0.01.", "A slope of under 1 eV in the volume is within the method's error, so even its sign is unsure.", "The remaining notes are on the crystal's structure and ground state.", "The crystal's relaxation moved far from the starting structure.", "The magnetic order is undecided, since the lowest states are too close to rank with confidence."]}, "run_times": {"this_property": ["r²SCAN+rVV10 relaxation in a fixed cell, 11 runs (24 atoms, 72 k-points, spin-polarised): from 16 s (1 step) to 2.4 min (6 steps) on 16 vCPUs, summing to 13 min.", "r²SCAN+rVV10 single point with band energies, 3 runs (24 atoms, 72 k-points, spin-polarised): from 86 s (bands at 143 k-points) to 2.0 min (bands at 183 k-points) on 16 vCPUs (Intel Xeon), summing to 4.9 min.", "Together these used 4.9 vCPU-hours."]}}